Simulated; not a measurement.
{"formula": "La2Ir4Sb3As", "space_group": "P-4m2", "property": "plasma frequency and Fermi velocity", "method": {"name": "r²SCAN", "program": "The DFT code and BoltzTraP2 26.3.1", "known_error": "In our tests on 28 metals, its plasma frequencies missed the measured ones by 13% in the median and were mostly too high, most of all in the magnets Fe and FeSn, at 1.7 and 2.6 times the measured."}, "notes": ["BoltzTraP2 interpolated the bands from 252 irreducible k-points. The sums over the Fermi surface are at 300 K, without spin–orbit coupling. The plasma frequency is Drude's, unscreened. All electrons are taken to have one mean free path λ, which isn't calculated. Correlations that make electrons heavier are left out."], "values": {"plasma_frequency_eV": 3.03, "rms_fermi_velocity_1e5_m_per_s": 3.8, "resistivity_times_mean_free_path_1e-16_ohm_m2": 22.3, "lowest_plasma_frequency_eV": 2.02, "highest_plasma_frequency_eV": 3.43, "resistivity_times_mean_free_path_along_best_axis_1e-16_ohm_m2": 17.8, "resistivity_times_mean_free_path_along_worst_axis_1e-16_ohm_m2": 45.6}, "structure": {"cell": {"a": 4.485, "c": 10.487}, "sites": [["La", "2g", 0, 0.5, 0.2557], ["Ir", "1a", 0, 0, 0], ["Ir", "1b", 0.5, 0.5, 0], ["Ir", "2g", 0, 0.5, 0.6147], ["Sb", "1c", 0.5, 0.5, 0.5], ["Sb", "2g", 0, 0.5, 0.8617], ["As", "1d", 0, 0, 0.5]], "relaxed_in": "r²SCAN", "starting_structure": "a calculated one from the Alexandria database"}, "ground_state": {"method": "r²SCAN", "program": "dft", "energy_above_hull_meV_per_atom": 42, "magnetic_order": "none"}, "notes_on_the_results": {"notes": ["The plasma frequency is 3.43 eV in the ab plane and 2.02 along c, with a root mean square of 3.03. On their own k-mesh, these sums have 0.51 states per eV and atom at the Fermi level.", "The resistivity times λ is 17.8 × 10⁻¹⁶ Ω m² in the ab plane and 45.6 along c, with a harmonic mean of 22.3."]}, "run_times": {"this_property": ["r²SCAN single point with band energies (10 atoms, 216 k-points, bands at 50 k-points): 29 s on 4 vCPUs (AMD EPYC).", "r²SCAN single point with band energies, 4 runs (10 atoms, 216 k-points): from 13 s (bands at 105 k-points) to 48 s (bands at 320 k-points) on 16 vCPUs (AMD EPYC), summing to 2.0 min.", "BoltzTraP2, band interpolation and Boltzmann transport, 3 runs (10 atoms, 6 bands): from 2 s (50 irreducible k-points) to 5 s (252 irreducible k-points) on 4 vCPUs (AMD EPYC), summing to 10 s.", "Together these used 35 vCPU-minutes."]}}